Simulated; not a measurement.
{"formula": "CaSnS2", "space_group": "P2_1/m", "property": "Seebeck coefficient against doping and temperature", "of": {"carriers": "electrons"}, "method": {"name": "Boltzmann equation at a constant relaxation time, on r²SCAN's bands with spin–orbit coupling and without rVV10", "program": "The DFT code and BoltzTraP2 26.3.1", "known_error": "In our tests on 18 doped crystals with gaps under 1 eV in r²SCAN, it missed 76 measured coefficients by 24 μV/K in the median, and nine in ten by under 100. Our checks add no k-points between the lines that a note describes, so a value can occasionally be off by several times what they show, above all where many bands cross near an edge, as in a supercell."}, "notes": ["Each mass is that of one parabolic band with as many electrons and the same conductivity or Seebeck coefficient. Those are of the electrons alone, and count the undoped crystal's own among them.", "The values without an axis are for grains of all orientations side by side. In so low a symmetry the axes are the conductivity's principal ones, which are found anew at each doping and temperature.", "While one sign of carrier conducts, the coefficient depends on how the relaxation time changes with energy, and not on its length. The second set of values has scattering in proportion to the density of states, which in doped crystals missed measurements by more, nearly always falling short, and sometimes had the wrong sign.", "Doping only moves the Fermi level in the static crystal's bands, which is crude at 10²¹ per cm³. Phonon drag and polarons are left out, and whether the crystal can be so doped or so heated isn't calculated."], "caution": "Some of these results are doubtful; see the notes after them.", "values": {"net_doping_per_cm3": [1e+18, 1e+19, 1e+20, 1e+21], "seebeck_coefficient_microvolt_per_K": {"300 K": [-314, -140, -46, null], "600 K": [-415, -230, -92, null], "900 K": [-234, -291, -140, null]}, "seebeck_coefficient_with_scattering_by_density_of_states_microvolt_per_K": {"300 K": [-258, -88, -12, null], "600 K": [-345, -159, -28, null], "900 K": [-204, -208, -53, null]}, "seebeck_coefficient_by_axis_microvolt_per_K": {"best conducting": {"300 K": [-321, -148, -53, null], "600 K": [-427, -242, -103, null], "900 K": [-222, -305, -150, null]}, "second": {"300 K": [-307, -132, -37, null], "600 K": [-400, -215, -77, null], "900 K": [-206, -275, -130, null]}, "third": {"300 K": [-318, -142, -39, null], "600 K": [-415, -226, -81, null], "900 K": [-440, -283, -120, null]}}, "conductivity_over_relaxation_time_1e18_per_ohm_m_s": {"300 K": [0.12, 1.1, 7.9, null], "600 K": [0.1, 0.98, 7.3, null], "900 K": [0.14, 0.84, 6.7, null]}, "conductivity_over_relaxation_time_by_axis_1e18_per_ohm_m_s": {"best conducting": {"300 K": [0.16, 1.6, 13, null], "600 K": [0.15, 1.4, 12, null], "900 K": [0.22, 1.3, 11, null]}, "second": {"300 K": [0.16, 1.4, 8.2, null], "600 K": [0.13, 1.2, 7.5, null], "900 K": [0.16, 0.94, 6.7, null]}, "third": {"300 K": [0.04, 0.38, 2.4, null], "600 K": [0.034, 0.33, 2.3, null], "900 K": [0.035, 0.27, 2.0, null]}}, "undoped_seebeck_coefficient_microvolt_per_K": {"300 K": 188, "600 K": 125, "900 K": 94}, "undoped_seebeck_coefficient_with_scattering_by_density_of_states_microvolt_per_K": {"300 K": -255, "600 K": 8, "900 K": 63}, "undoped_seebeck_coefficient_by_axis_microvolt_per_K": {"best conducting": {"300 K": 307, "600 K": 176, "900 K": 122}, "second": {"300 K": 200, "600 K": 149, "900 K": 122}, "third": {"300 K": -1027, "600 K": -608, "900 K": -468}}, "undoped_conductivity_over_relaxation_time_1e18_per_ohm_m_s": {"300 K": 1e-05, "600 K": 0.0096, "900 K": 0.11}, "undoped_conductivity_over_relaxation_time_by_axis_1e18_per_ohm_m_s": {"best conducting": {"300 K": 1.6e-05, "600 K": 0.015, "900 K": 0.19}, "second": {"300 K": 1.4e-05, "600 K": 0.012, "900 K": 0.14}, "third": {"300 K": 1.7e-06, "600 K": 0.0015, "900 K": 0.016}}, "undoped_carriers_of_each_sign_per_cm3": {"300 K": 37000000000000.0, "600 K": 3.9e+16, "900 K": 5.5e+17}, "fermi_level_above_the_conduction_band_bottom_eV": {"300 K": [-0.03, 0.05, 0.23, null], "600 K": [-0.12, 0.01, 0.21, null], "900 K": [-0.23, -0.06, 0.18, null]}, "conductivity_mass_in_electron_masses": {"300 K": [0.23, 0.25, 0.36, null], "600 K": [0.27, 0.29, 0.38, null], "900 K": [0.33, 0.34, 0.42, null]}, "seebeck_mass_in_electron_masses": {"300 K": [0.25, 0.26, 0.33, null], "600 K": [0.28, 0.29, 0.35, null], "900 K": [0.32, 0.33, 0.4, null]}, "highest_power_factor_over_relaxation_time_1e10_W_per_m_K2_s": {"300 K": 3.3, "600 K": 11, "900 K": 23}, "doping_at_that_power_factor_per_cm3": {"300 K": 6e+20, "600 K": 6e+20, "900 K": 7e+20}, "seebeck_coefficient_at_that_power_factor_microvolt_per_K": {"300 K": -35, "600 K": -63, "900 K": -87}, "with_a_coefficient_of_at_least_100_microvolt_per_K": {"highest_power_factor_over_relaxation_time_1e10_W_per_m_K2_s": {"300 K": 2.2, "600 K": 6.5, "900 K": 17}, "doping_at_that_power_factor_per_cm3": {"300 K": 1e+19, "600 K": 5e+19, "900 K": 3e+20}, "seebeck_coefficient_at_that_power_factor_microvolt_per_K": {"300 K": -131, "600 K": -128, "900 K": -100}}, "gap_of_these_bands_eV": 0.61}, "structure": {"cell": {"a": 4.143, "b": 4.018, "c": 11.428, "beta": 95.87}, "sites": [["Ca", "2e", 0.2125, 0.25, 0.3777], ["Sn", "2e", 0.3073, 0.25, 0.8788], ["S", "2e", 0.1053, 0.25, 0.1388], ["S", "2e", 0.2886, 0.25, 0.6279]], "relaxed_in": "r²SCAN+rVV10", "starting_structure": "a calculated one from the Open Quantum Materials Database"}, "ground_state": {"method": "r²SCAN+rVV10", "program": "dft", "energy_above_hull_meV_per_atom": 51, "magnetic_order": "none"}, "notes_on_the_results": {"notes": ["The undoped crystal's own electrons and holes change the coefficient by 10 μV/K or more up to 10¹⁸ per cm³ at 900 K, and the second set's often at heavier doping and lower temperature too. Those values hang on the gap, and on giving electrons and holes the same relaxation time. r²SCAN usually makes a gap too narrow. HSE06 gives these bands a gap of 0.81 eV.", "The bands have a gap of 0.61 eV, against a gap of 0.64 eV without spin–orbit coupling.", "Within 0.3 eV of their bottom, the conduction bands have minima at the zone-boundary point k = (0.5, 0, 0) (one valley). Here k is in the reciprocal axes of the conventional cell. Valleys with a barrier of under 15 meV between them count as one. Where two bands cross, the interpolation can make the crossing look like a valley.", "The sums count the calculated bands' states within 1.2 eV of the band edges, with BoltzTraP2's limit on the Fermi function's argument (fd._FD_XMAX) set to 60. For the second set, our script finds the mean squared velocity at each energy in bins of 0.005 meV, on up to eight randomly shifted k-meshes.", "BoltzTraP2 interpolated the bands from 1,344 k-points that symmetry leaves distinct, and misses further points near the edges by about 1 meV. The crystal's lattice planes lie up to 11.4 Å apart, so each k-point near a band edge was put on a line of 16 across the zone, at right angles to those planes. As a check, the sums were repeated with lines of half as many, and with a Fourier series that is smoother from one line to the next, each time with other random shifts. That changes the given tables of Seebeck coefficients and conductivities by 3% or less, with a coefficient's size taken as at least 86 μV/K and at most 500.", "The undoped values hang on the gap, and the coefficient above all on the assumption that electrons and holes have the same relaxation time. At 300 K the two sets disagree even in its sign, so the bands alone don't settle it. At 300 and 600 K they hold only for a perfect crystal, since a real one's defects can outnumber so few carriers.", "A null Seebeck coefficient at one doping is where the Fermi level would lie over 0.5 eV beyond the gap, which wasn't calculated.", "The highest power factor is sought among the dopings of 10¹⁷ to 10²¹ per cm³ that give the coefficient the carriers' own sign, and leave the Fermi level within 0.5 eV of the gap. At 300, 600 and 900 K it is still rising at one of those limits. At 300, 600 and 900 K its coefficient is under 100 μV/K in size, so the carriers' own conduction of heat would leave a poor thermoelectric.", "The remaining notes are on the crystal's structure and ground state.", "Another structure of this formula, one built by analogy with a form of BaSnS₂, in space group P2_1/c, lies 9 meV per atom below the crystal.", "At its size, the gap in r²SCAN+rVV10 is typically 20 to 40% too narrow, by our tests, and can be under half the real one."]}, "run_times": {"this_property": ["r²SCAN single point, 2 runs (8 atoms): 6 s (50 k-points) and 12 s (196 k-points) on 4 vCPUs (AMD EPYC).", "r²SCAN single point with band energies (8 atoms, 120 k-points, bands at 200 k-points): 8 s on 16 vCPUs (AMD EPYC).", "r²SCAN single point with band energies (8 atoms, 120 k-points, bands at 21 k-points): 14 s on 4 vCPUs (AMD EPYC).", "r²SCAN+SOC single point with band energies, 4 runs (8 atoms, 100 k-points): from 13 s (bands at 82 k-points) to 35 s (bands at 141 k-points) on 16 vCPUs (Intel Xeon), summing to 89 s.", "r²SCAN+SOC single point with band energies, 5 runs (8 atoms, 100 k-points): from 2.2 min (bands at 204 k-points) to 4.2 min (bands at 203 k-points) on 4 vCPUs (Intel Xeon), summing to 16 min.", "BoltzTraP2, band interpolation and Boltzmann transport, 3 runs (8 atoms, 5 bands): from 29 s (700 irreducible k-points) to 56 s (1,344 irreducible k-points) on 4 vCPUs (AMD EPYC), summing to 2.1 min.", "BoltzTraP2, band interpolation and search for valleys (8 atoms, 5 bands, 334 irreducible k-points): 13 s on 4 vCPUs (AMD EPYC).", "Together these used 1.7 vCPU-hours."]}}